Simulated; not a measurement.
{"formula": "Ti2Co3Ga", "space_group": "P-3m1", "property": "surface energy and work function", "of": {"face": "(0 0 0 1)", "terminations": ["half a plane of Co, with Ga at 0.90 Å beneath it as cut", "half a plane of Co, with Ti at 0.72 Å beneath it as cut"]}, "method": {"name": "r²SCAN on a slab", "program": "dft", "known_error": "In our r²SCAN tests on four faces of Fe and Ni, work functions were 0.25 to 1.0 eV too low, and Fe's mean surface energy matched measurement; other magnets' are untested."}, "notes": ["The slab was started in the crystal's magnetic order, and no other was tried at the face.", "The surface stress is rough: in our test on one face of a metal, it went from 0.8 to 1.9 N/m with the mesh and the thickness.", "The moments are sizes, for each element's outermost atoms, however deep those lie. Each is within a sphere whose radius is about 0.4 of its atom's shortest bond, so a change in that bond at the face changes the value by that alone.", "The cut leaves half of one plane on each side, and a face that ends in a whole plane can have very different values.", "The cut breaks 23.6 Ti–Co (2.46 to 2.57 Å), 20.3 Co–Co (2.93 to 2.95 Å), 20.3 Ti–Ga (2.88 Å) and 16.9 Co–Ga (2.55 to 2.60 Å) bonds per nm², for the two new faces together.", "The slab's two sides differ, so its energy and stress are their means, and any pair of numbers is in the order of the terminations.", "The slab is bare and stoichiometric. A learned potential (PET-OMat) chose its cut and starting positions, from which r²SCAN relaxed it, with its middle held. A reconstruction may have been missed, and no other thickness was tried.", "The remaining notes are on the crystal's structure and ground state.", "r²SCAN puts the magnetic metals Cr, Fe and Co too low in energy beside many of their compounds, so one that has been made can seem unstable, most of all where that element is among its competing phases.", "r²SCAN can give a metal moments that are too large, or that the real one lacks, and can choose the wrong order."], "caution": "Some of these results are doubtful; see the notes after them.", "structure": {"cell": {"a": 4.135, "c": 10.197}, "sites": [["Ti", "1a", 0, 0, 0], ["Ti", "1b", 0, 0, 0.5], ["Ti", "2d", "1/3", "2/3", 0.1771], ["Co", "2c", 0, 0, 0.248], ["Co", "2d", "1/3", "2/3", 0.4185], ["Co", "2d", "1/3", "2/3", 0.9188], ["Ga", "2d", "1/3", "2/3", 0.6641]], "relaxed_in": "r²SCAN", "starting_structure": "a calculated one from the Alexandria database", "slab": {"atoms": 24, "thickness_A": 10.2, "surface_cell": {"a": 4.13, "b": 7.16, "gamma": 90.0}}}, "values": {"mean_surface_energy_J_per_m2": 2.59, "work_function_eV": [4.18, 3.52], "mean_tensile_surface_stress_averaged_over_directions_N_per_m": 2.1, "outer_atoms_move_out_from_slab_middle_A": [{"Co": -0.28}, {"Co": -0.28}], "moment_within_spheres_of_topmost_atoms_μB": [{"Co": 1.8, "Ti": 0.33}, {"Co": 1.1, "Ti": 0.46}], "their_moment_within_spheres_in_the_crystal_μB": [{"Co": 1.06, "Ti": 0.31}, {"Co": 1.06, "Ti": 0.3}]}, "ground_state": {"method": "r²SCAN", "program": "dft", "energy_above_hull_meV_per_atom": 8, "magnetic_order": "ferromagnetic"}, "notes_on_the_results": {"notes": ["Those differ slightly, which adds to the error of any difference between the runs, and can by itself fail a check.", "Another cut of this face gives 2.71 J/m², as the mean of its two sides."]}, "run_times": {"this_property": ["The learned potential PET-OMat, first guess at the structure, which DFT may not use (12 atoms): 8 s on 4 vCPUs (AMD EPYC).", "The learned potential PET-OMat, screening and relaxations of candidate slabs, 3 runs (at most 96 atoms): from 33 s (1 face) to 2.6 min (13 faces) on 16 vCPUs (AMD EPYC), summing to 3.7 min.", "r²SCAN relaxation in a fixed cell, 3 runs (spin-polarised, cell with vacuum): from 3.0 min (36 atoms, 36 k-points, 6 steps) to 4.4 min (60 atoms, 24 k-points, 7 steps) on 16 vCPUs (Intel Xeon), summing to 11 min.", "r²SCAN single point, 8 runs (spin-polarised): from 13 s (12 atoms, 1,372 k-points) to 4.9 min (60 atoms, 48 k-points, cell with vacuum) on 16 vCPUs, summing to 16 min.", "r²SCAN relaxation in a fixed cell, with its SCF unconverged (12 atoms, 81 k-points, spin-polarised, cell with vacuum): 2.6 min on 16 vCPUs (Intel Xeon).", "r²SCAN relaxation in a fixed cell (12 atoms, 81 k-points, spin-polarised, cell with vacuum, 6 steps): 3.7 min on 16 vCPUs (AMD EPYC).", "Together these used 10 vCPU-hours.", "These runs were for 4 cuts of its faces together."]}}